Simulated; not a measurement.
{"material": "amorphous Hf₃₂La₃₀Si₂₂Al₁₆ oxide", "nominal_atomic_percent": {"Al": 5.78, "Hf": 11.55, "La": 10.83, "O": 63.9, "Si": 7.94}, "how_its_cells_were_made": "The learned potential PET-MAD-S 1.6 cooled 6 melts of about 100 atoms (starting temperature 4000 to 4500 K) at 88 to 99 K/ps, with its pressure corrected to DFT's, to 45% of their starting temperature, and then to 300 K in a few ps. VASP, in r²SCAN+rVV10 without spin, then relaxed each glass's atoms and volume at 0 K. Springs kept the hot anions from pairing. So fast a quench leaves more disorder than a real glass has, and the composition may really crystallise or unmix.", "cell": "Number 5 of 6. One cell's values scatter about the glass's.", "atoms_in_the_cell": {"Al": 5, "Hf": 12, "La": 11, "O": 64, "Si": 8}, "structure": {"method": "A learned potential's quench, last relaxed in r²SCAN+rVV10 by our DFT code.", "cubic_cell_side_angstrom": 11.03, "positions_angstrom": {"Al": [[9.25, 6.05, 6.06], [9.29, 8.5, 3.82], [6.17, 8.6, 9.77], [5.5, 8.76, 1.87], [9.77, 6.13, 2.74]], "Hf": [[5.92, 2.01, 6.55], [3.92, 3.83, 4.69], [0.18, 2.4, 3.91], [9.74, 2.97, 6.73], [2.23, 8.79, 6.22], [1.12, 4.57, 1.28], [0.09, 2.45, 9.71], [1.0, 5.39, 5.05], [8.37, 0.13, 4.93], [9.28, 1.75, 1.31], [6.34, 0.43, 0.84], [4.18, 3.4, 1.24]], "La": [[0.7, 5.72, 8.71], [10.72, 8.47, 0.35], [2.76, 7.3, 2.73], [8.33, 0.18, 8.99], [2.18, 0.5, 0.54], [4.33, 0.15, 3.92], [5.8, 7.1, 4.83], [2.16, 1.61, 7.16], [6.93, 5.39, 8.62], [3.31, 7.68, 10.08], [7.21, 3.17, 3.62]], "O": [[1.72, 9.64, 10.06], [1.59, 7.34, 4.96], [8.11, 5.34, 2.8], [9.63, 1.9, 8.49], [7.84, 9.32, 4.28], [8.64, 10.01, 6.72], [1.85, 3.53, 4.3], [4.51, 2.74, 3.15], [5.83, 4.57, 1.95], [10.34, 9.58, 9.18], [2.22, 2.83, 1.15], [8.12, 1.83, 6.2], [1.35, 8.08, 8.05], [0.55, 5.75, 3.02], [10.9, 6.0, 6.59], [5.88, 10.4, 2.48], [8.4, 0.16, 0.37], [0.69, 4.19, 10.42], [4.38, 2.04, 8.15], [2.08, 9.94, 4.5], [4.61, 8.55, 3.66], [7.61, 8.82, 8.78], [1.28, 10.4, 7.36], [9.47, 6.82, 4.48], [10.34, 4.04, 4.9], [10.1, 5.57, 1.02], [6.63, 3.01, 8.3], [2.71, 4.95, 6.27], [5.27, 5.59, 6.98], [4.1, 5.74, 4.1], [3.1, 5.78, 8.67], [10.68, 3.18, 2.13], [9.2, 1.39, 3.44], [10.87, 1.11, 0.2], [6.18, 8.79, 6.62], [4.4, 1.22, 1.02], [3.98, 1.91, 5.64], [9.54, 7.85, 2.23], [9.16, 3.28, 10.92], [6.18, 1.07, 9.94], [6.3, 9.39, 0.26], [3.68, 7.48, 6.66], [5.64, 6.97, 9.77], [5.87, 3.68, 5.36], [0.49, 3.41, 7.8], [6.37, 7.2, 2.1], [1.26, 6.87, 0.06], [1.75, 1.46, 9.41], [6.46, 0.87, 4.72], [3.89, 10.15, 6.4], [9.37, 5.52, 9.45], [1.1, 0.75, 3.05], [10.42, 9.86, 4.12], [6.18, 0.15, 7.4], [3.89, 8.53, 1.11], [4.83, 9.4, 8.85], [10.88, 1.56, 5.72], [8.5, 4.61, 6.71], [1.1, 9.39, 2.07], [7.6, 5.5, 0.23], [8.14, 7.22, 6.78], [5.01, 3.48, 10.4], [3.05, 5.19, 1.48], [7.24, 2.06, 1.64]], "Si": [[0.85, 10.22, 3.46], [6.91, 5.73, 1.71], [0.84, 9.54, 8.67], [5.17, 9.92, 7.35], [3.71, 5.93, 7.19], [7.75, 8.73, 7.16], [9.13, 4.92, 10.92], [5.46, 2.39, 9.31]]}}, "density": {"method": "The volume that VASP's r²SCAN+rVV10 gave after the learned potential's quench.", "known_error": "It was 4% from the measured density (root mean square) in 45 oxide glasses and dense films.", "g_per_cm3": 6.25}, "thermal_conductivity": {"method": "Calculated by the harmonic theory of Allen and Feldman, in r²SCAN+rVV10 without spin, by our plane-wave PAW DFT code. That relaxed the cell's atoms again at its volume, to 0.003 eV/Å, and found its force constants by perturbation theory, at 500 eV and Γ. They were interpolated to 4×4×4 wavevectors, with the long-ranged forces of the Born charges. A mode's diffusivity sums its couplings to the others by the heat flux, and we gave that sum's delta function a Gaussian's standard deviation of 1.2 meV, which is four spacings of the lower half of the modes. The modes have Bose–Einstein statistics, and the structure is frozen at every temperature. Anharmonicity, the long free paths of sound waves, any electrons' heat and a film's interfaces are left out.", "known_error": "It usually reads low, and it failed its check on films. For about 55 bulk oxide glasses at room temperature, it gave a median 0.8 of the measured value, and 0.65 to 1.1 for eight in ten. About a quarter of those were measured as diffusivities, which we multiplied by our own heat capacities. For 19 oxide and nitride films the median was 0.8 too, but that range was 0.5 to 1.6, and it predicted the changes between one laboratory's films no better than assuming none. In–Zn and In–Ga–Zn oxides read 0.45 to 0.75, and no oxide of Hf or Zr could be checked. Other temperatures are nearly unchecked, and the cold values can be much lower still, as Si₃N₄'s was at 100 K.", "cautions": ["Some of these results are doubtful; see the notes after them."], "at_300_k_w_per_m_k": 0.695, "along_x_y_and_z_at_300_k_w_per_m_k": [0.664, 0.69, 0.73], "by_temperature_w_per_m_k": {"100 K": 0.357, "150 K": 0.486, "200 K": 0.58, "250 K": 0.647, "300 K": 0.695, "400 K": 0.755, "500 K": 0.79, "600 K": 0.811}, "notes_on_the_results": {"cautions": ["In this cell, some interpolated modes away from Γ are imaginary, and are left out."]}}, "dielectric_response": {"method": "Perturbation theory in r²SCAN+rVV10 by our DFT code, on a shifted 2×2×2 mesh, with the ions' part from the harmonic modes at Γ. One soft mode can dominate that part in a cell.", "known_error": "These weren't themselves checked against measurements. In 356 oxide cells both constants were a median 2% above those of a method in VASP, whose static constant erred by about 25% against measured oxides. That one was 1.6 to 1.8 times too high for five of nine films with much La or Zr, and only 0.4 to 0.6 of the four highest measured constants, those of Nb₂O₅, SrTa₂O₆, LaLuO₃ and a bismuth borate.", "electronic_dielectric_constant": 3.65, "static_dielectric_constant": 18.0, "mean_born_charges_e": {"Al": 2.85, "Hf": 4.73, "La": 4.13, "O": -2.23, "Si": 3.29}}, "run_times": ["r²SCAN+rVV10 relaxation, perturbation theory with a field and Allen–Feldman sums in our DFT code (100 atoms): 738 s on 16 vCPUs (AMD EPYC)."]}